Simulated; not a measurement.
{"formula": "Sr2InSbS5", "space_group": "Cmc2_1", "property": "Pockels effect", "method": {"name": "r²SCAN perturbation theory for χ⁽²⁾, the Raman tensors and the Born charges, and r²SCAN+rVV10 finite displacements for the vibrations at Γ, in a clamped cell at 0 K and at low optical frequency", "program": "The DFT code, with our own scripts for combining those by Veithen, Gonze and Ghosez's formula", "known_error": "In our tests of χ⁽²⁾, from which the electrons' part follows, on 17 crystals with gaps over 1.5 eV in r²SCAN, a main entry was typically 15% from the one measured with infrared light and at worst 3 times it, in NaNO₂, and small entries were far rougher."}, "notes": ["The electrons' response keeps r²SCAN's own gap, which is about 1.7 eV on its k-mesh, though a mesh can miss the band edges. The electrons' part of r doesn't rest on the vibrations, and is given for its own best directions.", "The values leave out spin–orbit coupling.", "The remaining notes are on the crystal's structure and ground state.", "The gap in r²SCAN+rVV10 is typically 20 to 30% too narrow, by our tests."], "values": {"largest_r_pm_per_V": null, "largest_n3r_pm_per_V": null, "largest_n3r_over_the_permittivity_along_the_field_pm_per_V": null, "largest_electrons_part_pm_per_V": 0.64, "refractive_indices_for_light_polarised": {"along a": 2.775, "along b": 2.484, "along c": 2.515}}, "structure": {"cell": {"a": 4.04, "b": 17.689, "c": 12.366}, "sites": [["Sr", "4a", 0, 0.1104, 0], ["Sr", "4a", 0, 0.1297, 0.377], ["In", "4a", 0, 0.4433, 0.2373], ["Sb", "4a", 0, 0.2195, 0.6628], ["S", "4a", 0, 0.0429, 0.624], ["S", "4a", 0, 0.2806, 0.0179], ["S", "4a", 0, 0.3125, 0.323], ["S", "4a", 0, 0.3585, 0.6849], ["S", "4a", 0, 0.4942, 0.9111]], "relaxed_in": "r²SCAN+rVV10", "starting_structure": "a calculated one from the Alexandria database"}, "ground_state": {"method": "r²SCAN+rVV10", "program": "dft", "energy_above_hull_meV_per_atom": 14, "magnetic_order": "none"}, "notes_on_the_results": {"notes": ["No r is given. A vibration at Γ is imaginary, at 64i cm⁻¹, so in r²SCAN+rVV10 the crystal would distort, unless zero-point motion or heat holds it. The ions' response is given only at a minimum. That vibration's kinetic energy is 51% S and 47% Sb. Moving the atoms along the vibration at 64i cm⁻¹ would lower the space group to Cc."]}, "run_times": {"this_property": ["r²SCAN DFPT Raman tensors and χ⁽²⁾ with their ground state (18 atoms, 24 k-points, 384-point k-mesh for the density and further k-points of its own for the field's response): 13 min on 16 vCPUs (Intel Xeon).", "r²SCAN+rVV10 finite-difference Γ-point phonons with their ground state (18 atoms, 40 k-points): 2.7 min on 16 vCPUs (AMD EPYC).", "r²SCAN DFPT permittivity and Born charges with their ground state (18 atoms, 40 k-points, further k-points of its own for the field's response): 63 s on 16 vCPUs (AMD EPYC).", "Together these used 4.5 vCPU-hours."]}}